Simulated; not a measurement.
{"formula": "Ca2Sn3", "space_group": "P4/mbm", "property": "optical response and colour of a metal", "method": {"name": "r²SCAN", "program": "dft", "known_error": "In our tests on 21 metals, its reflectance near 633 nm missed the measured one by 4 percentage points in the median, but by 19 to 28 in copper, TiN and AuAl₂, and in an earlier test by 38 in VN."}, "notes": ["The spectrum is that of independent particles, without local fields or spin–orbit coupling. The free electrons' damping isn't calculated, but taken as 0.1 eV. The transitions between bands are smeared by 0.1 eV, and their lifetimes, which would smooth peaks and dips, are left out.", "A reflectance is a flat surface's at normal incidence, and the colour is that of its mirror reflection in daylight. They and ε are means over polarisations. The film is free-standing and has that mean ε, and the sunlight is AM1.5G. The sphere is far smaller than the wavelength, and a value for a range is a mean over photon energy. The dip is the lowest clear local minimum from 390 to 750 nm, and its place is only rough.", "The lowest plasmon is taken as the first energy at which ε₁ rises through zero with an ε₂ under 2, or under 5 if that zero is sharp. The strongest peak of energy loss can lie far higher. Over 8 eV ε₁ often grazes zero, so the plasmon can be many eV wide, and another zero could have counted. Its energy hasn't been tested against measurement."], "values": {"unscreened_plasma_energy_of_free_electrons_eV": 4.18, "least_unscreened_plasma_energy_over_polarisations_eV": 3.36, "polarisation_of_plasmon_and_onset": "across c", "lowest_plasmon_eV": 12.33, "interband_onset_eV": null, "reflectance_percent": {"450 nm": 47, "550 nm": 54, "633 nm": 59, "650 nm": 58}, "permittivity_at_633_nm": {"ε1": -7.1, "ε2": 17}, "dip_in_reflectance": {"wavelength_nm": 470, "reflectance_percent": 45}, "interband_ε2": {"0.5 eV": 40, "0.75 eV": 26, "1 eV": 26, "1.25 eV": 28, "1.5 eV": 31, "2 eV": 17, "3 eV": 14, "5 eV": 5.6}, "plasmonic_quality_−ε1/ε2_at_633_nm": 0.4, "colour_CIELAB": {"L*": 79, "a*": 3, "b*": 7, "C*": 8}, "sunlight_absorbed_by_an_opaque_piece_percent": 42, "daylight_through_a_10_nm_film_percent": 29, "width_of_hyperbolic_range_eV": 0.0, "absorption_of_a_small_sphere_in_water_um2_per_um3": {"400 to 700 nm": 14, "700 to 1350 nm": 7.3}, "mean_interband_ε2_from_800_to_2500_nm": 28}, "structure": {"cell": {"a": 7.899, "c": 4.682}, "sites": [["Ca", "4g", 0.1736, 0.6736, 0], ["Sn", "2b", 0, 0, 0.5], ["Sn", "4h", 0.3716, 0.8716, 0.5]], "relaxed_in": "r²SCAN", "starting_structure": "a calculated one from the Alexandria database"}, "ground_state": {"method": "r²SCAN", "program": "dft", "energy_above_hull_meV_per_atom": 53, "magnetic_order": "none"}, "notes_on_the_results": {"notes": ["The free electrons' plasma energy is 4.18 eV (4.5 across c and 3.4 along c). The plasmon is given for light polarised across c, where the crystal conducts best. That polarisation's ε₁ first rises through zero at 0.92 eV, but with an ε₂ of 36 that is too damped to count as a plasmon. The lowest zero that is sharp, or has little loss, is the plasmon at 12.33 eV.", "Up to 8 eV, the mean ε₂ of the transitions between bands has a local peak of 32 at 1.4 eV. For light polarised across c, the ε₂ of the transitions between bands is already over 1 at 0.3 eV, the lowest energy that is looked at, so no onset is given. A clear window, in which it stays under 1 just above the plasmon, is looked for only where the plasmon lies under 5 eV.", "At 633 nm, by axis, ε is −16 + 22i across c and 11 + 7.6i along c. Depending on the polarisation, it reflects 71% across c and 35% along c, a contrast of 37 points by the unrounded values.", "Between 0.5 and 5 eV, a small sphere of it in water absorbs with its most prominent peak at 1.19 eV, where its cross-section for each volume is 11 μm² per μm³ and ε is −3.0 + 4.5i for the polarisation that absorbs most. By 5 eV that cross-section has risen further, to 106. The sphere's plasmon needs ε₁ near −3.5 and a small ε₂.", "From 1.41 eV to 4.49 eV, ε₁ is negative for one polarisation and positive for another, and that is the widest of several such stretches. But to count as hyperbolic it has to be larger in size than ε₂ in both, and no such range is 0.05 eV wide. Within that stretch it comes nearest at 2.04 eV, where ε is −14 + 19i across c and 9.3 + 12i along c."]}, "run_times": {"this_property": ["r²SCAN single point with independent-particle optics (10 atoms, 192 k-points, 96-point k-mesh for the optics, 164 bands, k·p interpolation between the k-points): 1.7 min on 4 vCPUs (AMD EPYC)."]}}